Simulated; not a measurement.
{"formula": "Ag2HgSiS4", "space_group": "I-42m", "property": "Seebeck coefficient against doping and temperature", "of": {"carriers": "holes"}, "method": {"name": "Boltzmann equation at a constant relaxation time, on HSE06's bands with spin–orbit coupling, as our own script fitted them to its levels and r²SCAN's", "program": "The DFT code and BoltzTraP2 26.3.1", "known_error": "In our tests on 16 doped crystals with gaps under 1 eV in r²SCAN, it missed 66 measured coefficients by 20 μV/K in the median, and nine in ten by under 70."}, "notes": ["BoltzTraP2 interpolated the bands from 162 k-points that symmetry leaves distinct, and misses further points near the edges by about 1 meV.", "Each mass is that of one parabolic band with as many holes and the same conductivity or Seebeck coefficient.", "While one sign of carrier conducts, the coefficient depends on how the relaxation time changes with energy, and not on its length. The second set of values has scattering in proportion to the density of states, which in doped crystals missed measurements by more, nearly always falling short, and sometimes had the wrong sign.", "Doping only moves the Fermi level in the static crystal's bands, which is crude at 10²¹ per cm³. Phonon drag and polarons are left out, and whether the crystal can be so doped or so heated isn't calculated.", "The remaining notes are on the crystal's structure and ground state.", "r²SCAN puts Cu's and Ag's filled d levels too high, so such a compound's gap is typically 0.6 to 1.1 eV too narrow, and can close."], "caution": "Some of these results are doubtful; see the notes after them.", "structure": {"cell": {"a": 5.567, "c": 11.573}, "sites": [["Ag", "4d", 0, 0.5, 0.25], ["Hg", "2a", 0, 0, 0], ["Si", "2b", 0, 0, 0.5], ["S", "8i", 0.2155, 0.2155, 0.3873]], "relaxed_in": "r²SCAN", "starting_structure": "a calculated one, made by putting other elements into a structure from the Materials Project or the Crystallography Open Database and relaxing it with the learned potential PET-OMat"}, "values": {"net_doping_per_cm3": [1e+18, 1e+19, 1e+20, 1e+21], "seebeck_coefficient_microvolt_per_K": {"300 K": [589, 390, 193, 61], "600 K": [668, 470, 275, 118], "900 K": [729, 531, 335, 159]}, "seebeck_coefficient_with_scattering_by_density_of_states_microvolt_per_K": {"300 K": [577, 378, 179, -7], "600 K": [626, 427, 228, 35], "900 K": [660, 468, 270, 80]}, "seebeck_coefficient_by_axis_microvolt_per_K": {"a": {"300 K": [588, 390, 192, 52], "600 K": [662, 464, 268, 105], "900 K": [717, 519, 323, 144]}, "c": {"300 K": [828, 635, 460, 230], "600 K": [935, 737, 530, 263], "900 K": [900, 702, 500, 273]}}, "conductivity_over_relaxation_time_1e18_per_ohm_m_s": {"300 K": [0.026, 0.26, 2.6, 21], "600 K": [0.023, 0.23, 2.3, 19], "900 K": [0.019, 0.19, 1.9, 16]}, "conductivity_over_relaxation_time_by_axis_1e18_per_ohm_m_s": {"a": {"300 K": [0.039, 0.39, 3.9, 30], "600 K": [0.034, 0.34, 3.3, 26], "900 K": [0.027, 0.27, 2.6, 21]}, "c": {"300 K": [0.00016, 0.0016, 0.02, 2.9], "600 K": [0.0016, 0.016, 0.19, 4.6], "900 K": [0.0038, 0.038, 0.4, 5.5]}}, "undoped_seebeck_coefficient_microvolt_per_K": {"900 K": -595}, "undoped_seebeck_coefficient_with_scattering_by_density_of_states_microvolt_per_K": {"900 K": -834}, "undoped_seebeck_coefficient_by_axis_microvolt_per_K": {"a": {"900 K": -541}, "c": {"900 K": -801}}, "undoped_conductivity_over_relaxation_time_1e18_per_ohm_m_s": {"900 K": 0.0006}, "undoped_conductivity_over_relaxation_time_by_axis_1e18_per_ohm_m_s": {"a": {"900 K": 0.00071}, "c": {"900 K": 0.00038}}, "undoped_carriers_of_each_sign_per_cm3": {"900 K": 4700000000000000.0}, "fermi_level_below_the_valence_band_top_eV": {"300 K": [-0.13, -0.07, 0.0, 0.16], "600 K": [-0.29, -0.17, -0.05, 0.13], "900 K": [-0.49, -0.31, -0.13, 0.09]}, "conductivity_mass_in_electron_masses": {"300 K": [1.1, 1.1, 1.1, 1.4], "600 K": [1.2, 1.2, 1.2, 1.5], "900 K": [1.5, 1.5, 1.5, 1.8]}, "seebeck_mass_in_electron_masses": {"300 K": [2.1, 2.1, 1.9, 2.1], "600 K": [1.9, 1.9, 1.9, 2.2], "900 K": [2.1, 2.1, 2.1, 2.2]}, "highest_power_factor_over_relaxation_time_1e10_W_per_m_K2_s": {"300 K": 9.7, "600 K": 26, "900 K": 41}, "doping_at_that_power_factor_per_cm3": {"300 K": 1e+20, "600 K": 1e+21, "900 K": 1e+21}, "seebeck_coefficient_at_that_power_factor_microvolt_per_K": {"300 K": 170, "600 K": 118, "900 K": 159}, "gap_of_these_bands_eV": 1.53}, "ground_state": {"method": "r²SCAN", "program": "dft", "energy_above_hull_meV_per_atom": 10, "magnetic_order": "none"}, "notes_on_the_results": {"notes": ["The bands are r²SCAN's, corrected by a fit to HSE06's own levels at 44 k-points. Near the edges the fit misses a point that is left out of it by about 2 meV, on average.", "The bands have a gap of 1.53 eV, against a gap of 0.81 eV in r²SCAN with spin–orbit coupling.", "Within 0.3 eV of their top, the valence bands have maxima at the zone-boundary point k = (0.5, 0.5, 0) (one valley), at Γ (one valley, 0.15 eV lower), at a point near k = (0.57, 0, 0.01) (4 valleys, with one spin, 0.15 eV lower), at Γ (one valley, 0.18 eV lower) and further off at other points. Here k is in the reciprocal axes of the conventional cell. Valleys with a barrier of under 15 meV between them count as one. Where the coupling parts the spins, a valley that is named for a point may lie beside it.", "The undoped values hang on the gap, and the coefficient above all on the assumption that electrons and holes have the same relaxation time. At 900 K they hold only for a perfect crystal, since a real one's defects can outnumber so few carriers. At 900 K the coefficient can be tens of μV/K off, since the sums count no state over 18 kT from the Fermi level. At 300 and 600 K the gap is too wide for the sums to give them.", "The values without an axis are for grains of all orientations side by side. It can conduct under 5% as well along c as it does at best, so the coefficient there is of little use.", "The highest power factor is sought among the dopings of 10¹⁷ to 10²¹ per cm³ that give the coefficient the carriers' own sign, and leave the Fermi level within 0.5 eV of the gap. At 600 and 900 K it is still rising at one of those limits.", "The remaining notes are on the crystal's structure and ground state.", "The crystal lies 10 meV per atom above another structure of this formula, one built by analogy with a form of Cu₂HgSiS₄, in space group Pmn2_1."]}, "run_times": {"this_property": ["r²SCAN+SOC single point with band energies, 5 runs (8 atoms, 147 k-points): from 10 s (bands at 6 k-points) to 28 s (bands at 107 k-points) on 16 vCPUs (AMD EPYC), summing to 84 s.", "r²SCAN+SOC single point with band energies, 2 runs (8 atoms, 147 k-points): 21 s (bands at 4 k-points) and 24 s (bands at 3 k-points) on 4 vCPUs (AMD EPYC).", "Gaussian-process model of a hybrid's correction to the bands, 3 runs: 1 s each on 4 vCPUs (AMD EPYC), summing to 3 s.", "HSE06+SOC single point with band energies, 2 runs (8 atoms, 3×3×3 k-mesh, light settings): 95 s (bands at 17 k-points) and 2.6 min (bands at 21 k-points) on 16 vCPUs (AMD EPYC).", "BoltzTraP2, band interpolation and Boltzmann transport (8 atoms, 10 bands, 162 irreducible k-points): 6 s on 4 vCPUs (AMD EPYC).", "BoltzTraP2, band interpolation and search for valleys (8 atoms, 10 bands, 162 irreducible k-points): 5 s on 4 vCPUs (AMD EPYC).", "Together these used 93 vCPU-minutes."]}}